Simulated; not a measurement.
{"formula": "YPt3Ga3", "space_group": "R-3", "property": "optical response and colour of a metal", "method": {"name": "r²SCAN", "program": "dft", "known_error": "In our tests on 21 metals, its reflectance near 633 nm missed the measured one by 4 percentage points in the median, but by 19 to 28 in copper, TiN and AuAl₂, and in an earlier test by 38 in VN."}, "notes": ["The spectrum is that of independent particles, without local fields or spin–orbit coupling. The free electrons' damping isn't calculated, but taken as 0.1 eV. The transitions between bands are smeared by 0.1 eV, and their lifetimes, which would smooth peaks and dips, are left out.", "A reflectance is a flat surface's at normal incidence, and the colour is that of its mirror reflection in daylight. They and ε are means over polarisations. The film is free-standing and has that mean ε, and the sunlight is AM1.5G. The sphere is far smaller than the wavelength, and a value for a range is a mean over photon energy.", "The lowest plasmon is taken as the first energy at which ε₁ rises through zero with an ε₂ under 2, or under 5 if that zero is sharp. The strongest peak of energy loss can lie far higher. Over 8 eV ε₁ often grazes zero, so the plasmon can be many eV wide, and another zero could have counted. Its energy hasn't been tested against measurement."], "structure": {"cell": {"a": 6.809, "c": 18.468}, "sites": [["Y", "6c", 0, 0, 0.161], ["Pt", "18f", 0.0086, 0.246, 0.5741], ["Ga", "18f", 0.0226, 0.4147, 0.3773]], "relaxed_in": "r²SCAN", "starting_structure": "a calculated one from the Alexandria database"}, "values": {"unscreened_plasma_energy_of_free_electrons_eV": 2.95, "least_unscreened_plasma_energy_over_polarisations_eV": 2.78, "polarisation_of_plasmon_and_onset": "none, as they are those of the mean ε", "lowest_plasmon_eV": 13.66, "interband_onset_eV": null, "reflectance_percent": {"450 nm": 50, "550 nm": 51, "633 nm": 55, "650 nm": 55}, "permittivity_at_633_nm": {"ε1": 4.5, "ε2": 25}, "interband_ε2": {"0.5 eV": 19, "0.75 eV": 32, "1 eV": 23, "1.25 eV": 25, "1.5 eV": 28, "2 eV": 24, "3 eV": 16, "5 eV": 9.2}, "colour_CIELAB": {"L*": 77, "a*": 2, "b*": 2, "C*": 2}, "sunlight_absorbed_by_an_opaque_piece_percent": 47, "daylight_through_a_10_nm_film_percent": 21, "width_of_hyperbolic_range_eV": 0.0, "absorption_of_a_small_sphere_in_water_um2_per_um3": {"400 to 700 nm": 12, "700 to 1350 nm": 4.0}, "mean_interband_ε2_from_800_to_2500_nm": 26}, "ground_state": {"method": "r²SCAN", "program": "dft", "energy_above_hull_meV_per_atom": 80, "magnetic_order": "none"}, "notes_on_the_results": {"notes": ["The free electrons' plasma energy is 2.95 eV (3.0 across c and 2.8 along c). The mean ε₁ first rises through zero at 0.52 eV, but with an ε₂ of 26 that is too damped to count as a plasmon. The lowest zero that is sharp, or has little loss, is the plasmon at 13.66 eV.", "Up to 8 eV, the mean ε₂ of the transitions between bands has local peaks of 32 at 0.8 eV and 29 at 1.6 eV. It is already over 1 at 0.3 eV, the lowest energy that is looked at, so no onset is given. A clear window, in which it stays under 1 just above the plasmon, is looked for only where the plasmon lies under 5 eV.", "At 633 nm, depending on the polarisation, it reflects 56% across c and 53% along c, a contrast of 3 points.", "The absorption of a small sphere of it in water has no strong, clear peak between 0.5 and 5 eV, but rises to 56 μm² per μm³ by 5 eV. The sphere's plasmon needs ε₁ near −3.5 and a small ε₂.", "From 2.83 eV to 3.59 eV, ε₁ is negative for one polarisation and positive for another, and that is the widest of several such stretches. But to count as hyperbolic it has to be larger in size than ε₂ in both, and no such range is 0.05 eV wide. Within that stretch it comes nearest at 3.48 eV, where ε is −1.5 + 13i across c and 1.8 + 17i along c."]}, "run_times": {"this_property": ["r²SCAN single point with independent-particle optics (14 atoms, 320 k-points, 218 bands, k·p interpolation between the k-points): 56 s on 16 vCPUs (Intel Xeon)."]}}